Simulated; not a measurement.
{"formula": "MoTe2", "space_group": "P-6m2", "property": "point defect", "of": {"defect": "Te on Mo's site", "site": ["Mo", "2h", "1/3", "2/3", 0.3222]}, "method": {"name": "HSE06 supercell at one k-point, with the atoms held where r²SCAN+rVV10 left them after a search in PBEsol, and corrected for its size", "program": "VASP 6.6.1, with our DFT code for the band gap and the permittivities, and pydefect 0.10.1 for the correction", "known_error": "This sort of defect wasn't checked systematically, but donors' levels deeper than 0.1 eV were 0.3 eV from measured ones on average, and anion vacancies' 0.5 eV."}, "notes": ["Charges from +2 to −2 were calculated, in a supercell of 81 atoms whose images lie 10.6 Å apart. There, at one mean-value k-point, away from Γ, VASP relaxed 18 defect structures with PBEsol, and then, with r²SCAN+rVV10, the best at each charge that the defect held. A relaxation stops, often at its first step in the second functional, once it is predicted to gain under 4 meV more in the first or 8 meV in the second, and that gain is counted. One that runs out of steps may have up to 50 meV left. The size correction (after Kumagai and Oba) uses a static permittivity of 7.2 to 19.6 by axis. Of two sites it is on the one that is lowest at a charge of +2, by 0.17 eV in PBEsol. Its other charges were started only there, and on another site its levels may differ.", "Only the nearest neighbours are listed, so longer bonds may be left out.", "The remaining notes are on the crystal's structure and ground state.", "Without spin–orbit coupling, a narrow gap in r²SCAN+rVV10 of a compound of Sb, Te, Hg or Tl can be too wide as well as too narrow."], "caution": "Some of these results are doubtful; see the notes after them.", "values": {"host_band_gap_eV": 1.28, "stable_charges": [1, 0, -1], "transition_levels": [{"charges": "+1/0", "above_valence_band_eV": 0.46, "below_conduction_band_eV": 0.82}, {"charges": "0/-1", "above_valence_band_eV": 0.57, "below_conduction_band_eV": 0.71}]}, "structure": {"cell": {"a": 3.54, "c": 22.015}, "sites": [["Mo", "1a", 0, 0, 0], ["Mo", "2h", "1/3", "2/3", 0.3222], ["Te", "2g", 0, 0, 0.2406], ["Te", "2g", 0, 0, 0.4037], ["Te", "2h", "1/3", "2/3", 0.0815]], "relaxed_in": "r²SCAN+rVV10", "starting_structure": "a calculated one from the Alexandria database"}, "ground_state": {"method": "r²SCAN+rVV10", "program": "our DFT code", "energy_above_hull_meV_per_atom": 11, "magnetic_order": "none"}, "notes_on_the_results": {"notes": ["VASP then ran HSE06 on four of the defect's structures and on the perfect cell, with the atoms held. Those are the states that were stable in r²SCAN or might become so, and the hybrid hasn't tested any other charge. The valence-band top is the perfect cell's highest level, moved by r²SCAN's step from its k-point to the true top, and the gap of 1.3 eV is HSE06's by our DFT code. These values leave out spin–orbit coupling, which narrows the ground state's gap by 0.02 eV.", "As the Fermi level rises through the gap, the defect's charge goes from +1 to 0, then −1. (+1/0) lies 0.46 eV above the valence-band top and 0.82 eV below the conduction-band bottom. (0/−1) lies 0.57 eV above the valence-band top and 0.71 eV below the conduction-band bottom.", "Counting from the valence-band top, the study from r²SCAN+rVV10's energies, in the same gap, has (+1/0) at 0.41 eV; (0/−1) at 0.66 eV; (−1/−2) at 1.17 eV.", "At a charge of +1, with one unpaired electron and 68% of the atoms' spin on three Mo and one Te, it has 6 Te at 2.83 to 3.41 Å and 2 Mo at 2.92 Å, where Mo had 6 Te at 2.72 Å, and lies 0.8 Å off the site. At a charge of 0, it has 6 Te at 2.83 to 3.36 Å and 2 Mo at 2.97 to 3.01 Å, where Mo had 6 Te at 2.72 Å, and lies 0.7 Å off the site. At a charge of −1, with one unpaired electron and 82% of the atoms' spin on four Mo, it has 6 Te at 2.83 to 3.38 Å and 2 Mo at 2.99 to 3.03 Å, where Mo had 6 Te at 2.72 Å, and lies 0.7 Å off the site.", "Not every starting structure settled in the search for a distortion that traps a hole at a charge of −2, so a lower state at a charge of −1 may have been missed.", "The charge 0 is stable by only 0.05 eV, which is within this method's error, so it may not be stable at all.", "The remaining notes are on the crystal's structure and ground state.", "The crystal lies 11 meV per atom above another structure of this formula, a measured one (COD 9009147) in space group P6_3/mmc."]}, "run_times": {"this_property": ["Our DFT code, r²SCAN single point, 2 runs (9 atoms): 6 s (49 k-points) and 12 s (242 k-points) on 4 vCPUs (AMD EPYC).", "Our DFT code, r²SCAN single point with band energies, 3 runs (9 atoms): from 11 s (128 k-points, bands at 4 k-points) to 22 s (162 k-points, bands at 75 k-points) on 4 vCPUs (AMD EPYC), summing to 47 s.", "Our DFT code, HSE06 single point with band energies (9 atoms, 128 k-points, bands at 3 k-points): 1.9 min on 16 vCPUs (AMD EPYC).", "Our DFT code, HSE06 single point (9 atoms, 128 k-points): 57 s on 16 vCPUs (AMD EPYC).", "Our DFT code, r²SCAN DFPT Γ-point phonons, permittivity and Born charges with their ground state (9 atoms, 162 k-points, further k-points of its own for the field's response): 67 s on 16 vCPUs (AMD EPYC).", "pydefect, finite-size charge corrections, 18 runs: 2 to 6 s each on 4 vCPUs, summing to 54 s.", "Its runs, timed or not, include those on the perfect crystal, and the semilocal search for the defect's structures."]}}